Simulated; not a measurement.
{"formula": "Cd2PaPuO8", "space_group": "Cmmm", "property": "band gap", "method": {"name": "HSE06, without phonons or spin–orbit coupling", "program": "dft", "known_error": "We have no test on such magnets, and in our tests on four magnetic dioxides of actinides HSE06 missed the measured gap by 0.3 eV on average."}, "notes": ["Whether the gap is direct is judged in the zone of the magnetic cell, which is twice as large as the crystal's primitive cell and folds its bands.", "Spin–orbit coupling, which is left out, splits a partly filled f shell, and may change this gap markedly.", "The remaining notes are on the crystal's structure and ground state.", "Few compounds of Pa have been made, so a missing competing phase is likelier than usual.", "A partly filled 5f shell has several states in r²SCAN, and a calculation can end in one that is up to 0.1 eV per atom above the lowest, with another gap and another ranking of the magnetic orders.", "r²SCAN puts the filled 5f levels of plutonium too high and the empty ones too low, so the real gap may be much wider than r²SCAN's, as it was by 1.5 to 2 eV in our tests of three dioxides.", "r²SCAN can choose the wrong magnetic order, or give one to a crystal that really has none."], "caution": "The crystal's structure or ground state is in some doubt; see the notes after the results.", "values": {"band_gap_eV": 2.53, "gap_type": "indirect", "least_direct_gap_eV": 2.58, "band_gap_with_spin_orbit_eV": null}, "structure": {"cell": {"a": 6.889, "b": 7.08, "c": 7.047}, "sites": [["Cd", "4k", 0, 0, 0.2496], ["Pa", "2b", 0.5, 0, 0], ["Pu", "2c", 0.5, 0, 0.5], ["O", "4g", 0.2081, 0, 0], ["O", "4h", 0.2239, 0, 0.5], ["O", "8n", 0, 0.3191, 0.2706]], "relaxed_in": "r²SCAN", "starting_structure": "a calculated one from the Alexandria database"}, "ground_state": {"method": "r²SCAN", "program": "dft", "energy_above_hull_meV_per_atom": 43, "band_gap_eV": 1.46, "band_gap_with_spin_orbit_eV": 1.22, "magnetic_order": "antiferromagnetic"}, "notes_on_the_results": {"notes": ["HSE06 with spin–orbit coupling isn't set up here for magnets. The change that the coupling makes in r²SCAN would leave a gap of 2.29 eV, but what it does to this partly filled shell there needn't hold in HSE06.", "The remaining notes are on the crystal's structure and ground state.", "The ground state's moments on plutonium are the spins alone, without the orbital moments that spin–orbit coupling brings. The real moments on plutonium, and their order, may be quite different, or they may vanish."]}, "run_times": {"this_property": ["HSE06 single point with band energies, 2 runs (24 atoms, 24 k-points, bands at 5 k-points, spin-polarised): 5.7 to 5.8 min each on 16 vCPUs (AMD EPYC).", "PBEsol+U single point, 2 runs (24 atoms, 9 k-points, spin-polarised): 39 to 45 s each on 4 vCPUs (Intel Xeon).", "PBEsol+U search for the lowest filling of the orbitals (24 atoms, 9 k-points, spin-polarised, light settings): 62 s on 4 vCPUs (Intel Xeon).", "Together these used 3.2 vCPU-hours."]}}